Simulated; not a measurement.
{"formula": "AlMoBr7", "space_group": "Pc", "property": "relaxed structure and formation energy", "method": {"name": "r²SCAN+U+rVV10 (U = 2.7 eV on Mo)", "program": "dft", "known_error": "On oxides and halides with a U in our tests, it missed measured formation enthalpies by 0.03 eV per atom and volumes by 2% on average. Its competing phases and elements may have used any of our builds. Put on one zero, their energies agreed within 0.13 meV per atom in nine of ten, but about one magnetic run in fifty ended in another state."}, "notes": ["The hull is built from a list of measured and predicted phases of these elements, in the same method. Most of those were relaxed by a learned potential and then loosely by DFT, which in a few left the potential's cell as it was.", "The energies of the metals with a U, and of O₂, F₂ and Cl₂, each have a shift that is fitted to measured formation enthalpies.", "A label such as Br1 counts that element's sites, in the structure's order.", "The formation energy is relative to fcc Al, Mo's fitted energy and solid Br₂.", "Our list of phases has no other structure of this formula, so none was compared.", "r²SCAN+U+rVV10 can choose the wrong magnetic order, or give one to a crystal that really has none."], "caution": "Some of these results are doubtful; see the notes after them.", "structure": {"cell": {"a": 6.658, "b": 6.235, "c": 14.947, "beta": 103.47}, "sites": [["Al", "2a", 0, 0.0932, 0], ["Mo", "2a", 0.2922, 0.5057, 0.1409], ["Br", "2a", 0.0284, 0.278, 0.4921], ["Br", "2a", 0.1502, 0.2755, 0.7437], ["Br", "2a", 0.3229, 0.2516, 0.9997], ["Br", "2a", 0.5096, 0.2713, 0.2534], ["Br", "2a", 0.5817, 0.2762, 0.6187], ["Br", "2a", 0.7518, 0.1993, 0.8792], ["Br", "2a", 0.9563, 0.2369, 0.1381]], "relaxed_in": "r²SCAN+U+rVV10 (U = 2.7 eV on Mo)", "before_relaxation": {"source": "a calculated one from the Open Quantum Materials Database", "space_group": "Pc", "cell": {"a": 7.067, "b": 6.287, "c": 15.157, "beta": 99.04}, "sites": [["Al", "2a", 0, 0.0151, 0], ["Mo", "2a", 0.2505, 0.423, 0.1378], ["Br", "2a", 0.0083, 0.3586, 0.5003], ["Br", "2a", 0.1305, 0.3542, 0.7467], ["Br", "2a", 0.308, 0.1623, 0.999], ["Br", "2a", 0.4348, 0.1852, 0.2444], ["Br", "2a", 0.5187, 0.3612, 0.6082], ["Br", "2a", 0.7835, 0.1259, 0.8826], ["Br", "2a", 0.9358, 0.1657, 0.1355]]}}, "values": {"formation_energy_eV_per_atom": -0.842, "energy_above_hull_meV_per_atom": 109, "band_gap_eV": 0.57, "gap_is_direct": false, "least_direct_gap_eV": 0.6, "density_g_per_cm3": 3.76, "volume_Å3_per_atom": 33.52, "magnetic_order": "ferromagnetic", "kind_of_order_is_decided_in_this_method": false, "net_moment_μB_per_formula_unit": 2.0, "dimensions_of_bonding": 1, "is_polar": true, "nearest_neighbours_Å": {"Al–Br": 2.24, "Mo–Br": 2.41}, "neighbours": {"Al": "4 Br (1 at 2.24, 2 at 2.33 and 1 at 2.37 Å) [AlBr₄ tetrahedron, angles 98 to 117°]", "Mo": "6 Br at 2.41 to 2.83 Å [MoBr₆ octahedron, uneven bonds, angles 79 to 102°]", "Br1, Br3 and Br7": "1 Al at 2.33 to 2.37 Å and 1 Mo at 2.68 to 2.83 Å (Al–Br–Mo 89 to 118°)", "Br2, Br4 and Br5": "1 Mo at 2.41 to 2.44 Å", "Br6": "1 Al at 2.24 Å"}, "shortest_distances_of_other_pairs_Å": {"Al–Mo": 3.6}, "lowest_mixture_of_other_formulas": [{"formula": "AlBr3", "space_group": "C2/m", "share_of_atoms": 0.444, "formation_energy_eV_per_atom": -1.246, "structure_is_by_analogy": true}, {"formula": "MoBr3", "space_group": "R-3", "share_of_atoms": 0.444, "formation_energy_eV_per_atom": -0.895, "structure_is_by_analogy": true}, {"formula": "Br2", "share_of_atoms": 0.111}], "energy_above_that_mixture_meV_per_atom": 109}, "notes_on_the_results": {"notes": ["DFT reaches this structure both by itself and after a learned potential has taken the relaxation's first steps. No distortion of lower symmetry was looked for, except any that an order of spins or orbitals brings, so the crystal may be unstable against one.", "The crystal's relaxation moved far from the starting structure.", "Through its 4 Br, Al shares an edge with 1 Mo, and a corner with 1 Mo. Through its 6 Br, Mo shares an edge with 1 Al, and a corner with 1 Al.", "The strongest bonds, judged by their lengths, form chains, and the shortest contact between those is Br–Br at 3.65 Å.", "The AlBr₃ in the mixture lies 26 meV per atom below a measured form, which is in space group P2_1/c (COD 1557154).", "The magnetic order is undecided, since the lowest states are too close to rank with confidence.", "Occupations of the d shells' natural orbitals, out of 1 for each spin, with U = 2.7 eV on Mo: Mo, majority 0.99 × 2, 0.48, 0.45, 0.44 and minority 0.37 × 2, 0.21, 0.16, 0.15.", "The electrons with a U may settle in several states, and this is the lowest that a search found in this cell.", "The band gap is indirect, from the zone-boundary point k = (0.5, 0.5, 0) to the zone-boundary point k = (0, 0.5, 0). Both edges of the gap belong to the majority spin. The least direct gap within one spin lies at the zone-boundary point k = (0.5, 0.5, 0). Here k is in the reciprocal axes of the conventional cell.", "The gap in r²SCAN+U+rVV10 may be too narrow, but a U on Mo or W can also open a gap in a crystal that is really a metal."]}, "run_times": {"relaxation_and_ground_state": ["The learned potential PET-MAD, first guess at the structure, which DFT may not use (18 atoms): 15 s on 4 vCPUs (Intel Xeon).", "r²SCAN+U+rVV10 single point, 32 runs: from 12 s (18 atoms, 48 k-points, spin-polarised, light settings) to 85 s (36 atoms, 30 k-points, spin-polarised, light settings) on 16 vCPUs, summing to 18 min.", "r²SCAN+U+rVV10 single point, 2 runs (18 atoms, 12 k-points, spin-polarised, light settings): 37 to 43 s each on 4 vCPUs (Intel Xeon).", "r²SCAN+U+rVV10 search for the lowest filling of the orbitals, 3 runs (18 atoms, spin-polarised, light settings): from 82 s to 8.0 min (both of those: 9 k-points) on 4 vCPUs (Intel Xeon), summing to 16 min.", "r²SCAN+U+rVV10 relaxation, 8 runs (spin-polarised): from 16 s (18 atoms, 18 k-points, 2 steps) to 2.0 min (36 atoms, 36 k-points, 2 steps) on 16 vCPUs (Intel Xeon), summing to 7.8 min.", "r²SCAN+U+rVV10 single point with band energies, 3 runs (18 atoms, 72 k-points, spin-polarised): from 44 s (bands at 20 k-points) to 2.4 min (bands at 98 k-points) on 16 vCPUs (Intel Xeon), summing to 4.0 min.", "Together these used 9.3 vCPU-hours."]}}